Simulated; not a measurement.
{"capacitor": "A film of polar (Pca2₁) Hf₀.₅Zr₀.₅O₂ (111), 6 cation planes thick, at the polar bulk's lattice, between Ir(111) electrodes, with 1/2 O removed for each outermost cation at the top face", "model": "It's a periodic stack at 0 K, which starts as one domain with abrupt, coherent interfaces, though the search may move their outermost anions. One slab of the electrode joins the film's top to the next image's bottom, which shorts the capacitor. The cell's area is 45.3 Å², each plane has 4 of the film's cations, and the electrodes are strained onto it. The alloy is one ordered arrangement, with the same composition in every layer, so its gap can differ from a random alloy's. Unless a change is named, the film starts stoichiometric, with each face ending in a whole plane of O, one for each outermost cation. Its polar axis is at about 55° to its normal. Polarisation is counted from the cubic fluorite's, with every O kept between its two planes of cations.", "method": "Plane-wave PAW DFT in VASP 6.6.1 at 520 eV, with 4 irreducible k-points, Gaussian smearing of 0.15 eV and no spin. For each face the learned potential PET-MAD proposed structures, from a basin-hopping search of the registry and the outermost atoms' places, at one orientation of the electrode. Where it found several low ones, they were ranked by three DFT steps each, in a film of 4 cation planes whose middle was held as in the bulk. The whole stack's atoms and its third cell vector were then relaxed in r²SCAN+rVV10, with PET-MAD proposing the steps. Every other method is a single point on that structure. A barrier is the distance from the Fermi level to the film's band edge, extrapolated to its outermost cations along the straight line of the electrostatic potential at its middle's atoms, whose slope is the field. In a polar (001) fluorite that line is fitted with a tail from each face, which falls to 31% a plane, so its field is the one that the middle would have without the faces' distortions. r²SCAN+rVV10's edges are those of a crystal that repeats the film's middle, on a Γ-centred mesh and without spin–orbit coupling. Each other method's edges are those, moved by its difference from r²SCAN+rVV10 in the bulk. r²SCAN+rVV10, PBEsol, LDA and RPBE, whose gaps are too small, are each self-consistent in the whole stack, as is TASK, whose gap is wider. The values with HSE06's edges keep r²SCAN+rVV10's potential and Fermi level in the stack. The polarisation is the Berry phase of the crystal that repeats the middle, and the displacement field adds the electrons' response to the film's field, by PBEsol's optical permittivity. A layer's offset is null where it lacks a fifth or more of the bulk's anions. A contact is a pair within 1.2 times the sum of its covalent radii, and isn't a bond where anions lie between two metals.", "known_errors": "These ideal interfaces miss our marks against measured ones, which are rough, oxidised and full of defects. Our 52 barriers with HSE06's edges are a mean of 0.6 eV (28%) off, counting three that we couldn't calculate as wholly wrong, and their changes between electrodes 0.47 eV (94%), with 71% of signs right. In GaN the Fermi level always came out too near the valence band, by up to 1.2 eV. In our own tests, HSE06 in the whole stack differed from its edges alone by a mean of 0.15 eV, and by up to 0.7 (25%). An electrode twice as thick moved two stacks' barriers by up to 0.07 eV (3%), and Quantum ESPRESSO matched VASP's PBEsol barriers to a mean of 0.01 eV (under 1%). The barriers' changes on switching also miss our mark. Eight are a mean of 0.7 eV (130%) from measured ones, which is worse than guessing no change. SrRuO₃'s screening length on BaTiO₃ is 2.1 and 3.4 times two measured ones. An electrode twice as thick moved two stacks' changes by 0.05 eV (14 and 10%). The four built-in voltages that we checked against measurements were a mean of 1.3 V (about 190%) off, and two had the wrong sign. These energies have no measured values to be checked against. Faces of nearly the same energy can have very different barriers, and the search can miss a lower one. Between HfO₂, Hf₀.₅Zr₀.₅O₂ and ZrO₂ on one electrode, beyond the usual shift between those films, 30% of the barriers differed by over 0.25 eV (14% of their mean), and the worst by 2.5 eV, which can reverse the change on switching. So such a difference may come from the face that was found, and not from the film or electrode.", "numerical_checks": {"polarised_upwards": "The relaxation took 4 DFT points, and left a largest force of 0.026 eV/Å. A single point with spin ended with no moment over 0.05 µB. A finer k-mesh moves PBEsol's barriers by up to 0.001 eV (0.0% of its gap), and the voltage across the film from -0.089 to -0.090 V (by 1%).", "polarised_downwards": "The relaxation took 5 DFT points, and left a largest force of 0.018 eV/Å. A single point with spin ended with no moment over 0.05 µB. A finer k-mesh moves PBEsol's barriers by up to 0.006 eV (0.1% of its gap), and the voltage across the film from -0.255 to -0.255 V (by 0%)."}, "the_film's_bulk": {"lattice": "stress-free", "atoms_in_its_cell": 12, "that_cell's_r²SCAN+rVV10_edges_A": [5.245, 5.035, 5.057], "angles_deg": [90.0, 90.0, 90.0], "gaps_eV": {"r²SCAN+rVV10": 4.59, "PBEsol": 4.03, "LDA": 3.97, "RPBE": 4.14, "TASK": 5.33, "HSE06": 5.75}, "the_polar_phase's_r²SCAN+rVV10_polarisation_across_the_film_uC_per_cm2": 31.9, "its_PBEsol_optical_permittivity": 5.31}, "the_electrodes": {"crystal": "fcc Ir", "face": "Ir(111)", "r²SCAN+rVV10_bulk_a_b_c_A": [3.847, 3.847, 3.847], "principal_strains_to_fit_the_film_percent": [1.8, -0.8], "atomic_planes": 5, "atoms_in_its_first_plane": {"Ir": 7}}, "on_switching": {"about": "Each polarity has its own lowest interfaces, so these include any change in their bonding or registry, which a real electrode may not follow. The effective screening length is ε₀ times the barrier's change over the displacement field's, and is negative where that bonding outweighs the imperfect screening.", "the_bottom_electrode": {"electron_barrier_with_the_polarisation_pointing_away_less_towards_it_eV": {"r²SCAN+rVV10": -0.2, "PBEsol": -0.17, "LDA": -0.17, "RPBE": -0.18, "TASK": -0.21, "the_methods_agree_in_sign": "yes", "PBEsol_on_a_finer_k-mesh": -0.17}, "r²SCAN+rVV10_effective_screening_length_A": -0.027}, "the_top_electrode": {"electron_barrier_with_the_polarisation_pointing_away_less_towards_it_eV": {"r²SCAN+rVV10": 0.03, "PBEsol": 0.01, "LDA": 0.01, "RPBE": 0.0, "TASK": 0.02, "the_methods_agree_in_sign": "too close to tell", "PBEsol_on_a_finer_k-mesh": 0.0}, "r²SCAN+rVV10_effective_screening_length_A": 0.003}, "built-in_voltage_as_the_top's_electron_barrier_less_the_bottom's_interpolated_to_no_displacement_field_V": {"r²SCAN+rVV10": -0.19, "PBEsol": -0.17, "LDA": -0.17, "RPBE": -0.16, "TASK": -0.23, "the_methods_agree_in_sign": "yes"}, "mean_of_the_two_electron_barriers_upwards_less_downwards_eV": {"r²SCAN+rVV10": -0.11, "PBEsol": -0.09, "LDA": -0.09, "RPBE": -0.09, "TASK": -0.11, "the_methods_agree_in_sign": "yes"}, "energy_polarised_upwards_less_downwards_J_per_m2": {"r²SCAN+rVV10": 0.03, "PBEsol": 0.03, "LDA": 0.06, "RPBE": -0.07, "the_methods_agree_in_sign": "no", "PBEsol_on_a_finer_k-mesh": 0.02}, "r²SCAN+rVV10_voltage_on_the_top_electrode_that_would_make_both_equally_stable_to_first_order_V": -0.05}, "what_the_change_does": {"about": "These are against the same capacitor with no change. The changed face was searched afresh, so they include any change in its reconstruction or registry, which can outweigh a small change's own effect. The O goes to O₂ at 0 K, with no zero-point energy or correction of the molecule's binding.", "without_the_change": "It stays polar, with 106% of the bulk's polarisation across its middle.", "polarised_upwards": {"outcome": "It stays polar, with 98% of the bulk's polarisation across its middle.", "shift_of_the_top's_electron_barrier_eV": {"r²SCAN+rVV10": -0.32, "PBEsol": -0.28, "LDA": -0.28, "RPBE": -0.28, "TASK": -0.36, "the_methods_agree_in_sign": "yes"}, "energy_of_the_change_eV_for_each_atom_removed": {"r²SCAN+rVV10": 3.21, "PBEsol": 2.92, "LDA": 3.37, "RPBE": 2.42, "the_methods_agree_in_sign": "yes", "PBEsol_on_a_finer_k-mesh": 2.92}}, "polarised_downwards": {"outcome": "It stays polar, with 108% of the bulk's polarisation across its middle.", "shift_of_the_top's_electron_barrier_eV": {"r²SCAN+rVV10": -0.15, "PBEsol": -0.14, "LDA": -0.15, "RPBE": -0.14, "TASK": -0.2, "the_methods_agree_in_sign": "yes"}, "energy_of_the_change_eV_for_each_atom_removed": {"r²SCAN+rVV10": 3.16, "PBEsol": 2.88, "LDA": 3.29, "RPBE": 2.51, "the_methods_agree_in_sign": "yes", "PBEsol_on_a_finer_k-mesh": 2.89}}}, "polarised_upwards": {"outcome": "It stays polar, with 98% of the bulk's polarisation across its middle.", "between_the_outermost_cation_planes_A": 14.75, "barriers_at_the_bottom_and_top_eV": {"HSE06's edges on r²SCAN+rVV10's line-up": {"for_electrons": [2.49, 2.39], "for_holes": [3.24, 3.34]}, "r²SCAN+rVV10": {"for_electrons": [2.07, 1.97], "for_holes": [2.5, 2.61]}, "PBEsol": {"for_electrons": [1.78, 1.69], "for_holes": [2.23, 2.32]}, "LDA": {"for_electrons": [1.72, 1.63], "for_holes": [2.23, 2.32]}, "RPBE": {"for_electrons": [1.85, 1.76], "for_holes": [2.28, 2.36]}, "TASK": {"for_electrons": [2.49, 2.35], "for_holes": [2.82, 2.96]}, "PBEsol_on_a_finer_k-mesh": {"for_electrons": [1.78, 1.69], "for_holes": [2.23, 2.32]}}, "upward_field_in_the_film_MV_per_cm": {"r²SCAN+rVV10": -0.7, "PBEsol": -0.6, "LDA": -0.6, "RPBE": -0.5, "TASK": -1.0}, "r²SCAN+rVV10_in_the_middle": {"upward_polarisation_of_its_structure_at_no_field_uC_per_cm2": 31.4, "upward_displacement_field_uC_per_cm2": 31.1, "strain_across_the_film_percent": 0.0}, "r²SCAN+rVV10_cation_planes_from_the_bottom": {"height_A": [0.0, 2.95, 5.9, 8.85, 11.8, 14.75], "cations'_offset_above_their_layer's_anions_A": [0.12, 0.17, 0.16, 0.16, 0.17, null], "that_offset_in_the_bulk_A": [0.17, 0.17, 0.17, 0.17, 0.17, 0.17], "states_at_the_Fermi_level_per_eV_and_cation": [0.05, 0.0031, 0.00017, 0.0002, 0.0047, 0.098], "cations'_mean_Bader_charge_e": [2.6, 2.67, 2.67, 2.67, 2.67, 2.39]}, "r²SCAN+rVV10_interfaces": {"bottom": {"outermost_cations_to_the_electrode's_first_plane_A": 2.94, "that_plane's_buckling_A": 0.14, "outermost_non-metals'_heights_beyond_those_cations_A": {"O": [0.42, 0.76, 0.85, 1.0]}, "contacts_from_the_film_to_the_electrode": [{"pair": "O–Ir", "per_nm2": 8.8, "shortest_and_mean_A": [1.98, 2.16]}, {"pair": "Hf–Ir", "per_nm2": 15.5, "shortest_and_mean_A": [2.99, 3.44]}, {"pair": "Zr–Ir", "per_nm2": 13.3, "shortest_and_mean_A": [3.04, 3.39]}], "Bader_charge_of_the_electrode's_nearer_half_e_per_nm2": 0.66, "outermost_non-metals'_mean_Bader_charges_e": {"O": -1.22}, "search": "PET-MAD relaxed 192 structures, and DFT tried 2. In J/m² over the chosen one they had 0.00, 0.03 in r²SCAN+rVV10, roughly, and 0.00, 0.07 on PET-MAD."}, "top": {"outermost_cations_to_the_electrode's_first_plane_A": 2.47, "that_plane's_buckling_A": 0.26, "outermost_non-metals'_heights_beyond_those_cations_A": {"O": [-0.44, 0.4]}, "contacts_from_the_film_to_the_electrode": [{"pair": "O–Ir", "per_nm2": 2.2, "shortest_and_mean_A": [2.18, 2.18]}, {"pair": "Hf–Ir", "per_nm2": 19.9, "shortest_and_mean_A": [2.6, 3.23]}, {"pair": "Zr–Ir", "per_nm2": 15.5, "shortest_and_mean_A": [2.69, 3.07]}], "Bader_charge_of_the_electrode's_nearer_half_e_per_nm2": -5.11, "outermost_non-metals'_mean_Bader_charges_e": {"O": -1.27}, "search": "PET-MAD relaxed 192 structures, and DFT tried 4. In J/m² over the chosen one they had 0.00, 0.00, 0.19, 0.18 in r²SCAN+rVV10, roughly, and 0.00, 0.00, 0.25, 0.25 on PET-MAD."}}, "r²SCAN+rVV10_structure": {"formula": "O46Hf12Zr12Ir35", "cell_A": [[-3.486, 6.227, 0.0], [-7.27, 0.0, 0.0], [-1.39, 1.314, 28.994]], "only_these_atoms_are_printed": "those from 0.7 Å inside the outermost cations' planes to 3.7 Å outside", "atoms_x_y_z_A": "Ir -6.45 0.16 -3.01; Ir -5.85 2.79 -2.98; Ir -7.91 4.58 -2.98; Ir -3.87 1.03 -2.96; Ir -1.21 1.89 -2.91; Ir -5.33 5.47 -2.88; Ir -3.29 3.71 -2.88; O -7.92 4.49 -1.00; O -1.09 1.65 -0.85; O -3.34 4.15 -0.76; O -5.52 5.35 -0.48; O -5.67 1.18 -0.42; Hf -3.56 6.19 -0.17; Zr -5.21 3.17 -0.03; Zr -3.93 0.00 -0.02; Hf -8.98 3.24 0.23; O -3.46 2.01 0.57; O -5.06 5.32 14.08; O -8.64 3.51 14.30; Hf -6.80 4.36 14.67; Zr -3.16 4.36 14.71; Zr -1.06 1.39 14.76; Hf -4.96 1.42 14.84; O -6.73 0.17 15.14; Ir -4.21 3.47 17.09; Ir -6.80 2.63 17.18; Ir -2.18 1.71 17.18; Ir -3.54 6.17 17.22; Ir -6.24 5.27 17.23; Ir -8.82 4.37 17.27; Ir -4.73 0.81 17.35"}}, "polarised_downwards": {"outcome": "It stays polar, with 108% of the bulk's polarisation across its middle.", "between_the_outermost_cation_planes_A": 14.74, "barriers_at_the_bottom_and_top_eV": {"HSE06's edges on r²SCAN+rVV10's line-up": {"for_electrons": [2.69, 2.41], "for_holes": [3.03, 3.31]}, "r²SCAN+rVV10": {"for_electrons": [2.27, 1.99], "for_holes": [2.3, 2.58]}, "PBEsol": {"for_electrons": [1.95, 1.7], "for_holes": [2.05, 2.3]}, "LDA": {"for_electrons": [1.89, 1.64], "for_holes": [2.06, 2.31]}, "RPBE": {"for_electrons": [2.03, 1.77], "for_holes": [2.09, 2.35]}, "TASK": {"for_electrons": [2.7, 2.37], "for_holes": [2.6, 2.93]}, "PBEsol_on_a_finer_k-mesh": {"for_electrons": [1.95, 1.69], "for_holes": [2.05, 2.31]}}, "upward_field_in_the_film_MV_per_cm": {"r²SCAN+rVV10": -1.9, "PBEsol": -1.7, "LDA": -1.7, "RPBE": -1.8, "TASK": -2.2}, "r²SCAN+rVV10_in_the_middle": {"upward_polarisation_of_its_structure_at_no_field_uC_per_cm2": -34.4, "upward_displacement_field_uC_per_cm2": -35.3, "strain_across_the_film_percent": -0.1}, "r²SCAN+rVV10_cation_planes_from_the_bottom": {"height_A": [0.0, 2.92, 5.87, 8.82, 11.77, 14.74], "cations'_offset_above_their_layer's_anions_A": [-0.24, -0.18, -0.18, -0.18, -0.17, null], "that_offset_in_the_bulk_A": [-0.17, -0.17, -0.17, -0.17, -0.17, -0.17], "states_at_the_Fermi_level_per_eV_and_cation": [0.064, 0.0041, 0.00019, 0.00022, 0.0039, 0.082], "nearest_phase_of_each_layer": ["polar downwards, but distorted", "polar downwards", "polar downwards", "polar downwards", "polar downwards", null], "cations'_mean_Bader_charge_e": [2.55, 2.67, 2.67, 2.67, 2.67, 2.47]}, "r²SCAN+rVV10_interfaces": {"bottom": {"outermost_cations_to_the_electrode's_first_plane_A": 2.76, "that_plane's_buckling_A": 0.18, "outermost_non-metals'_heights_beyond_those_cations_A": {"O": [-0.34, 0.62, 0.72, 0.77]}, "contacts_from_the_film_to_the_electrode": [{"pair": "O–Ir", "per_nm2": 6.6, "shortest_and_mean_A": [2.03, 2.09]}, {"pair": "Zr–Ir", "per_nm2": 15.5, "shortest_and_mean_A": [2.87, 3.31]}, {"pair": "Hf–Ir", "per_nm2": 13.3, "shortest_and_mean_A": [2.93, 3.26]}], "Bader_charge_of_the_electrode's_nearer_half_e_per_nm2": -1.37, "outermost_non-metals'_mean_Bader_charges_e": {"O": -1.24}, "search": "PET-MAD relaxed 192 structures, and DFT tried 3. In J/m² over the chosen one they had 0.00, 0.08, 0.00 in r²SCAN+rVV10, roughly, and 0.00, 0.04, 0.06 on PET-MAD."}, "top": {"outermost_cations_to_the_electrode's_first_plane_A": 2.59, "that_plane's_buckling_A": 0.22, "outermost_non-metals'_heights_beyond_those_cations_A": {"O": [0.0, 0.55]}, "contacts_from_the_film_to_the_electrode": [{"pair": "O–Ir", "per_nm2": 4.4, "shortest_and_mean_A": [2.08, 2.15]}, {"pair": "Hf–Ir", "per_nm2": 15.5, "shortest_and_mean_A": [2.72, 3.17]}, {"pair": "Zr–Ir", "per_nm2": 17.7, "shortest_and_mean_A": [2.8, 3.24]}], "Bader_charge_of_the_electrode's_nearer_half_e_per_nm2": -3.32, "outermost_non-metals'_mean_Bader_charges_e": {"O": -1.25}, "search": "PET-MAD relaxed 192 structures, and DFT tried 4. In J/m² over the chosen one they had 0.00, 0.04, 0.19, 0.12 in r²SCAN+rVV10, roughly, and 0.00, 0.01, 0.13, 0.14 on PET-MAD."}}, "r²SCAN+rVV10_structure": {"formula": "O46Hf12Zr12Ir35", "cell_A": [[-3.486, 6.227, 0.0], [-7.27, 0.0, 0.0], [2.277, -0.079, 28.917]], "only_these_atoms_are_printed": "those from 0.7 Å inside the outermost cations' planes to 3.7 Å outside", "atoms_x_y_z_A": "Ir -8.16 2.09 -2.83; Ir -6.10 0.32 -2.82; Ir -5.52 2.97 -2.79; Ir -2.90 3.86 -2.76; Ir -7.59 4.77 -2.75; Ir -3.46 1.25 -2.71; Ir -4.90 5.70 -2.66; O -5.72 2.86 -0.77; O -7.80 4.52 -0.72; O -4.30 6.10 -0.62; Zr -9.72 4.95 -0.08; Hf -5.89 4.86 -0.03; Zr -7.56 1.97 -0.02; Hf -4.03 1.96 0.13; O -2.15 2.70 0.34; O -5.76 0.74 0.56; O -7.50 4.27 14.15; Hf -1.82 3.02 14.60; Zr -5.58 3.08 14.71; O -5.12 5.01 14.73; Zr -6.91 6.16 14.81; Hf -0.07 0.10 14.83; O -5.31 0.75 15.07; O -7.38 2.08 15.28; Ir -9.49 4.05 17.20; Ir -2.75 1.41 17.25; Ir -5.34 0.51 17.28; Ir -7.42 2.28 17.36; Ir -6.80 4.95 17.38; Ir -4.76 3.19 17.38; Ir -4.22 5.80 17.41"}}, "run_times": ["r²SCAN+rVV10 relaxation of the film's bulk crystal in VASP (12 atoms): 830 s on 32 vCPUs (AMD EPYC).", "r²SCAN+rVV10, PBEsol, LDA, RPBE, TASK band edges of the film's bulk crystal in VASP (12 atoms): 117 s on 32 vCPUs (AMD EPYC).", "HSE06 band edges of the film's bulk crystal in VASP (12 atoms): 3,415 s on 32 vCPUs (AMD EPYC).", "r²SCAN+rVV10 Berry phases and PBEsol optical permittivity of the film's bulk crystal in VASP (12 atoms): 938 s on 32 vCPUs (AMD EPYC).", "r²SCAN+rVV10 relaxation of an electrode's bulk crystal in VASP (4 atoms): 359 s on 16 vCPUs (AMD EPYC).", "r²SCAN+rVV10 relaxation and single points of a molecule in VASP (2 atoms): 313 s on 16 vCPUs (AMD EPYC).", "search for an interface's structure with the learned potential PET-MAD, 4 runs (69 to 71 atoms): 267 to 488 s each on 32 vCPUs (AMD EPYC, Intel Xeon).", "first relaxation of a capacitor with the learned potential PET-MAD, 15 runs (81 to 107 atoms): 11 to 28 s each on 8 vCPUs (AMD EPYC, Intel Xeon).", "r²SCAN+rVV10 relaxation of a capacitor in VASP, with steps from PET-MAD, 15 runs (81 to 107 atoms): 979 to 2,638 s each on 32 vCPUs (AMD EPYC, Intel Xeon).", "r²SCAN+rVV10 single point of a capacitor in VASP, with Bader charges by critic2, 3 runs (105 to 107 atoms): 940 to 1,166 s each on 32 vCPUs (AMD EPYC).", "PBEsol, LDA, RPBE single points of a capacitor in VASP, 3 runs (105 to 107 atoms): 667 to 2,504 s each on 32 vCPUs (AMD EPYC, Intel Xeon).", "PBEsol single point of a capacitor in VASP, 3 runs (105 to 107 atoms): 824 to 1,318 s each on 32 vCPUs (AMD EPYC, Intel Xeon).", "r²SCAN+rVV10 single point of a capacitor with spin in VASP, 3 runs (105 to 107 atoms): 1,402 to 1,922 s each on 32 vCPUs (AMD EPYC, Intel Xeon).", "TASK single point of a capacitor in VASP, 3 runs (105 to 107 atoms): 819 to 919 s each on 32 vCPUs (AMD EPYC, Intel Xeon).", "r²SCAN+rVV10 band edges and Berry phase of a crystal that repeats the film's middle in VASP, 3 runs (12 atoms): 64 to 94 s each on 32 vCPUs (AMD EPYC, Intel Xeon)."]}